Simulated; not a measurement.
{"material": "amorphous Hf₅₄Y₃₈Al₈ oxynitride with 19% N", "family": "amorphous high-κ oxides", "design": {"base": "Hf", "second": "Y", "second_percent": 38, "third": "Al", "third_percent": 8, "fourth": null, "fourth_percent": 0, "nitrogen": 19}, "nominal_atomic_percent": {"Al": 3.06, "Hf": 20.64, "N": 11.74, "O": 50.04, "Y": 14.52}, "method": "One cell of this glass, which learned potentials quenched from the melt and DFT then relaxed. One cell's values scatter about the glass's. Springs kept the hot anions from pairing. So fast a quench leaves more disorder than a real glass has, and the composition may really crystallise or unmix. VASP then calculated the cells in r²SCAN+rVV10 at one k-point, without spin. A learned potential proposes how the ions follow a strain or a field, and directions in which it slides are pinned. That can leave one cell's modulus a fifth too high. The moduli are Voigt's averages, an upper bound. Neighbours are counted within 1.32 times the cation's usual distance to its three nearest anions, and their means are over the cations. The mean bond length averages each kind of bond's median. The formation energy is from the elements' crystals and molecules, with no correction. The electrons' responses are plain r²SCAN's. The spectrum is of independent electrons on a finer mesh, with the empty bands raised by HSE06's shift. Tauc's line is fitted where α is 30,000 to 200,000 per cm, and no gap is given where it ends well below the cells' lowest transitions. The index is at 633 nm, from ε∞ in a finite field, with that spectrum's dispersion.", "check_against_measurements": {"summary": "Against measurements on dense films and bulk glasses of oxides and oxynitrides, this method's mean error, and its root-mean-square error in a change, were: density 1% low and 5% (45 cases); Young's modulus 18% low and 21% (29 cases); index 1% high and 3% (34 cases); dielectric constant κ 3% low and 37% (76 cases); Tauc gap 13% low and 23% (31 cases, and 1 with no value). Over amorphous materials of all sorts, they were 1% high and 2% for 50 bond lengths, and 1% high and 13% for 53 coordination numbers. No formation energy or thermal conductivity was compared.", "properties": {"density": {"bar": "met", "least_change_taken_as_resolved": "12%"}, "Young's modulus": {"bar": "missed, with an error in a change of 21% (23% among films), against a bar of 11% and 64% for predicting no change", "least_change_taken_as_resolved": "26%"}, "refractive index": {"bar": "missed, with an error in a change of 4.1% among films, against a bar of 3.5% and 19% for predicting no change", "least_change_taken_as_resolved": "7%"}, "dielectric constant κ": {"bar": "missed, with an error in a change of 37% (45% among films), against a bar of 15% and 90% for predicting no change", "least_change_taken_as_resolved": "57%"}, "Tauc gap": {"bar": "missed, with an error in a change of 23%, against a bar of 9% and 39% for predicting no change", "least_change_taken_as_resolved": "26%"}, "mean bond length": {"bar": "missed, with an error in a change of 2.7% among films, against a bar of 2% and 22% for predicting no change", "least_change_taken_as_resolved": "4%"}, "mean coordination number": {"bar": "missed, with an error in a change of 13% (15% among films), against a bar of 10% and 69% for predicting no change", "least_change_taken_as_resolved": "17%"}}}, "atoms_in_the_cell": {"Al": 3, "Hf": 21, "N": 12, "O": 51, "Y": 15}, "density_g_per_cm3": 7.083, "youngs_modulus_gpa": 100.273, "mean_coordination": 5.949, "mean_bond_length_angstrom": 2.174, "formation_energy_ev_per_atom": -3.296, "static_dielectric_constant": 16.876, "refractive_index": 2.091, "tauc_gap_ev": 4.161, "bulk_modulus_gpa": 99.443, "shear_modulus_gpa": 37.641, "electronic_dielectric_constant": 4.199, "hse06_gap_between_levels_at_gamma_ev": 3.947, "failures": [], "structure_from_the_learned_potential": {"cubic_cell_side_angstrom": 11.326, "positions_angstrom": {"Al": [[6.701, 10.149, 4.429], [2.731, 6.608, 9.872], [0.9, 5.881, 6.499]], "Hf": [[3.426, 9.269, 11.011], [5.277, 7.623, 4.529], [0.106, 1.873, 2.052], [7.745, 4.528, 5.264], [3.919, 10.573, 5.813], [10.386, 0.761, 7.561], [8.527, 3.576, 2.187], [4.999, 8.172, 8.003], [7.131, 2.398, 7.88], [3.256, 3.492, 0.77], [7.598, 6.41, 8.364], [6.466, 9.79, 10.582], [0.383, 4.477, 0.09], [9.02, 6.81, 0.204], [7.44, 10.255, 7.279], [1.029, 0.205, 4.63], [1.503, 3.817, 8.537], [9.786, 3.963, 7.958], [7.982, 9.308, 1.944], [1.754, 8.428, 4.902], [6.822, 3.971, 10.741]], "N": [[1.371, 2.65, 0.604], [7.683, 2.444, 0.553], [1.893, 10.178, 5.992], [2.712, 4.697, 2.249], [7.425, 8.203, 0.346], [5.66, 9.27, 5.935], [7.065, 3.006, 3.669], [7.933, 5.216, 0.839], [5.036, 8.479, 10.029], [2.043, 4.937, 10.245], [4.121, 3.8, 4.726], [5.069, 10.526, 0.618]], "O": [[3.744, 9.794, 7.832], [9.683, 8.278, 1.955], [10.585, 0.594, 5.607], [0.064, 2.591, 7.635], [1.017, 7.556, 3.111], [10.834, 3.652, 9.88], [7.889, 10.838, 0.47], [5.829, 2.53, 9.408], [4.265, 1.97, 1.725], [1.93, 8.225, 9.878], [2.226, 4.628, 6.817], [1.233, 0.131, 2.491], [6.732, 8.668, 3.41], [9.519, 1.796, 2.722], [0.43, 11.212, 8.634], [11.306, 5.266, 7.839], [2.767, 10.945, 10.144], [5.959, 6.634, 7.045], [0.515, 5.468, 4.843], [7.089, 0.952, 6.487], [4.992, 6.792, 2.568], [4.398, 0.93, 6.864], [0.266, 9.709, 4.077], [6.203, 3.647, 6.608], [6.22, 5.784, 4.67], [3.483, 7.015, 0.14], [8.926, 5.052, 3.74], [3.609, 6.683, 8.31], [6.296, 5.813, 9.772], [10.672, 3.943, 1.914], [8.669, 5.529, 6.84], [9.144, 6.684, 9.601], [8.173, 10.278, 5.411], [8.848, 2.991, 6.322], [3.458, 6.865, 5.112], [10.833, 0.531, 0.43], [7.147, 8.501, 8.369], [9.017, 1.853, 8.693], [7.686, 11.061, 3.055], [3.025, 0.714, 4.503], [5.146, 4.414, 0.525], [1.099, 7.617, 6.643], [9.177, 10.58, 8.091], [0.747, 2.199, 3.938], [2.615, 2.256, 9.135], [5.371, 11.315, 4.028], [7.976, 4.136, 8.926], [6.473, 11.156, 8.997], [2.461, 9.254, 1.454], [10.967, 6.288, 0.729], [3.555, 9.165, 4.009]], "Y": [[1.559, 9.391, 8.081], [5.234, 4.553, 3.01], [2.023, 3.893, 4.313], [8.645, 1.109, 4.643], [8.968, 1.029, 10.779], [1.205, 1.019, 10.355], [5.681, 6.766, 0.305], [4.343, 0.778, 8.974], [3.546, 11.052, 2.511], [10.729, 6.014, 3.028], [0.337, 9.429, 1.992], [2.885, 6.947, 2.187], [6.374, 0.974, 1.691], [4.407, 5.167, 6.499], [5.232, 2.012, 5.12]]}}, "structure_relaxed_by_dft": {"cubic_cell_side_angstrom": 11.295, "positions_angstrom": {"Al": [[6.65, 10.109, 4.346], [2.731, 6.57, 9.89], [0.893, 5.886, 6.522]], "Hf": [[3.428, 9.251, 10.987], [5.37, 7.51, 4.607], [0.141, 1.888, 2.09], [7.739, 4.416, 5.255], [3.891, 10.539, 5.816], [10.29, 0.71, 7.536], [8.525, 3.595, 2.185], [4.94, 8.123, 8.002], [7.082, 2.265, 7.898], [3.223, 3.551, 0.762], [7.575, 6.413, 8.296], [6.494, 9.789, 10.472], [0.351, 4.472, 0.086], [9.015, 6.822, 0.163], [7.373, 10.199, 7.144], [1.028, 0.245, 4.67], [1.489, 3.783, 8.505], [9.737, 3.91, 7.952], [7.961, 9.288, 1.912], [1.705, 8.437, 4.916], [6.777, 3.965, 10.671]], "N": [[1.364, 2.658, 0.611], [7.649, 2.487, 0.559], [1.843, 10.184, 6.042], [2.703, 4.735, 2.262], [7.427, 8.208, 0.284], [5.67, 9.27, 5.889], [7.069, 2.958, 3.67], [7.921, 5.241, 0.807], [5.031, 8.474, 9.999], [2.042, 4.892, 10.248], [4.122, 3.797, 4.723], [5.048, 10.577, 0.515]], "O": [[3.73, 9.737, 7.799], [9.667, 8.273, 1.929], [10.543, 0.626, 5.575], [0.07, 2.534, 7.663], [1.005, 7.588, 3.102], [10.767, 3.572, 9.883], [7.89, 10.824, 0.411], [5.778, 2.508, 9.431], [4.262, 2.045, 1.756], [1.932, 8.172, 9.856], [2.219, 4.625, 6.806], [1.285, 0.183, 2.549], [6.707, 8.616, 3.363], [9.488, 1.78, 2.64], [0.299, 11.163, 8.712], [11.262, 5.213, 7.832], [2.686, 10.86, 10.047], [5.939, 6.692, 6.882], [0.512, 5.538, 4.854], [7.081, 0.92, 6.382], [5.023, 6.756, 2.6], [4.44, 0.913, 6.888], [0.262, 9.734, 4.076], [6.193, 3.577, 6.624], [6.254, 5.673, 4.651], [3.493, 7.023, 0.178], [8.928, 5.016, 3.751], [3.642, 6.588, 8.343], [6.264, 5.815, 9.679], [10.653, 3.95, 1.914], [8.633, 5.464, 6.825], [9.122, 6.642, 9.52], [8.153, 10.227, 5.283], [8.837, 2.902, 6.353], [3.496, 6.871, 5.096], [10.891, 0.44, 0.53], [7.093, 8.482, 8.348], [8.953, 1.735, 8.723], [7.636, 11.034, 2.974], [3.039, 0.759, 4.565], [5.119, 4.448, 0.496], [1.117, 7.609, 6.684], [9.175, 10.404, 7.855], [0.751, 2.247, 3.969], [2.622, 2.242, 9.114], [5.349, 11.29, 3.959], [7.926, 4.048, 8.897], [6.507, 11.186, 8.872], [2.472, 9.276, 1.464], [10.939, 6.284, 0.717], [3.452, 9.214, 4.039]], "Y": [[1.494, 9.401, 8.124], [5.214, 4.506, 2.984], [2.024, 3.943, 4.331], [8.613, 1.068, 4.583], [9.031, 1.096, 10.873], [1.184, 1.026, 10.323], [5.694, 6.749, 0.313], [4.317, 0.741, 8.992], [3.53, 11.067, 2.535], [10.695, 6.054, 3.02], [0.344, 9.491, 1.968], [2.918, 6.998, 2.254], [6.331, 1.007, 1.657], [4.432, 5.1, 6.516], [5.196, 1.981, 5.107]]}}, "run_times": ["melt and quench on the learned potential PET-MAD-S 1.6, 5 runs (102 atoms): 5,350 to 8,673 s each on 4 vCPUs (AMD EPYC).", "r²SCAN+rVV10 relaxation in VASP, 6 runs (102 atoms): 270 to 1,418 s each on 16 vCPUs (AMD EPYC, Intel Xeon).", "r²SCAN response to a field in VASP, 4 runs (102 atoms): 1,248 to 1,369 s each on 16 vCPUs (AMD EPYC, Intel Xeon).", "r²SCAN+rVV10 force constants in VASP, 4 runs (102 atoms): 494 to 655 s each on 16 vCPUs (Intel Xeon).", "r²SCAN+rVV10 elastic constants in VASP, 6 runs (102 atoms): 856 to 2,097 s each on 16 vCPUs (AMD EPYC, Intel Xeon).", "HSE06 levels in VASP, 4 runs (102 atoms): 267 to 304 s each on 16 vCPUs (AMD EPYC, Intel Xeon).", "r²SCAN optical spectrum in VASP, 4 runs (102 atoms): 650 to 1,498 s each on 16 vCPUs (AMD EPYC).", "melt and quench on the learned potential PET-MAD-S 1.6 (with VASP's single points, to correct its pressure) (102 atoms): 8,596 s on 4 vCPUs (AMD EPYC)."]}